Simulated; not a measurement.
{"formula": "Fe3Ni2", "space_group": "Pmna", "property": "magnetic ground state among collinear orders", "method": {"name": "r²SCAN", "program": "dft", "known_error": "On metals of V to Ni other than oxides and halides in our tests, it told rightly whether a magnet has a net moment or is an antiferromagnet in 82 of 96, made strong magnets' net moments 14% too large on average, and gave moments to 13 of 22 that have no magnetic order. Its competing phases and elements may have used any of our builds. Put on one zero, their energies agreed within 0.13 meV per atom in nine of ten, but about one magnetic run in fifty ended in another state."}, "notes": ["The moments are spins alone, and a site's is that within a sphere whose radius is about 0.4 of its atom's shortest bond.", "A label such as Fe1 counts that element's sites, in the structure's order.", "Moments that are too large can reverse the polarisation's sign, as they do in iron.", "r²SCAN puts the magnetic metals Cr, Fe and Co too low in energy beside many of their compounds, so one that has been made can seem unstable, most of all where that element is among its competing phases.", "In our tests r²SCAN made most magnetic metals' net moments too large, a few by over half. A weak moment can be several times too large, and even a large one may not be real."], "caution": "Some of these results are doubtful; see the notes after them.", "values": {"magnetic_order": "ferromagnetic", "kind_of_order_is_decided_in_this_method": true, "net_moment_μB_per_formula_unit": 9.79, "magnetisation_T": 2.0, "site_moments_μB": {"Fe1": 2.82, "Fe2": 2.94, "Ni": 0.83}, "spin_polarisation_at_fermi_level_percent": -57, "list_of_orders": [{"order": "parallel spins", "energy_meV_per_magnetic_atom": 0}, {"order": "spins opposed in none of the Fe1–Fe1 pairs at 2.46 Å, none of the Fe1–Fe2 pairs at 2.48 Å, all of the Fe2–Fe2 pairs at 3.84 Å and all of the Fe1–Fe2 pairs at 4.52 Å", "energy_meV_per_magnetic_atom": 77}, {"order": "spins opposed in none of the Fe1–Fe1 pairs at 2.46 Å, half of the Fe1–Fe2 pairs at 2.48 Å, half of the Fe2–Fe2 pairs at 3.84 Å and none of the Fe1–Fe2 pairs at 4.52 Å", "energy_meV_per_magnetic_atom": 145}, {"order": "spins opposed in all of the Fe1–Fe1 pairs at 2.46 Å, none of the Fe1–Fe2 pairs at 2.48 Å, none of the Fe2–Fe2 pairs at 3.84 Å and none of the Fe1–Fe2 pairs at 4.52 Å", "energy_meV_per_magnetic_atom": 243}]}, "measured": ["Measured on Fe0.6Ni0.4 (alloy, Fm-3m): ordered moment 0.83 μB (polycrystal, for Ni, 298 K, disordered, neutron scattering).", "Measured on Fe0.6Ni0.4 (alloy, L1_0, P4/mmm): saturation magnetisation 1.847 T (film, partially ordered, alternate monolayer deposition).", "Measured on Fe0.6Ni0.4 (alloy, L1_0, P4/mmm): saturation magnetisation 1.847 T (film).", "Measured on Fe0.6Ni0.4 (alloy, Fm-3m): saturation moment per atom 1.8 μB (experimental value quoted from Swartzendruber et al.).", "Measured on Fe0.6Ni0.4 (alloy, Fm-3m): saturation moment per atom 1.78 μB (magnetisation)."], "structure": {"cell": {"a": 4.078, "b": 2.461, "c": 11.358}, "sites": [["Fe", "2a", 0, 0, 0], ["Fe", "4h", 0, 0.2977, 0.393], ["Ni", "4h", 0, 0.2768, 0.8055]], "relaxed_in": "r²SCAN", "starting_structure": "a calculated one from the Alexandria database"}, "ground_state": {"method": "r²SCAN", "program": "dft", "energy_above_hull_meV_per_atom": 77}, "notes_on_the_results": {"notes": ["By their coarse meshes of k-points, the list's energies can be several meV off.", "The polarisation is averaged over about 0.1 eV, and is negative since it favours the minority spin.", "Another structure of this formula, one from the Materials Project in space group P4/mmm, lies 59 meV per atom below the crystal.", "This is the lowest state found from 20 collinear starts. The list's distances and energies, per Fe or Ni atom, are from rougher runs with fewer k-points, on the structure relaxed from parallel spins. With the two compared states relaxed and with the full k-points, the best other state lies 71 meV per Fe or Ni atom higher. The list leaves out further states, from +152 up."]}}